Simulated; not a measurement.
{"formula": "Ba2Cu3Au", "space_group": "Fmmm", "property": "plasma frequency and Fermi velocity", "method": {"name": "r²SCAN", "program": "The DFT code and BoltzTraP2 26.3.1", "known_error": "In our tests on 28 metals, its plasma frequencies missed the measured ones by 13% in the median and were mostly too high, most of all in the magnets Fe and FeSn, at 1.7 and 2.6 times the measured."}, "notes": ["BoltzTraP2 interpolated the bands from 832 irreducible k-points. The sums over the Fermi surface are at 300 K, without spin–orbit coupling. The plasma frequency is Drude's, unscreened. All electrons are taken to have one mean free path λ, which isn't calculated. Correlations that make electrons heavier are left out."], "structure": {"cell": {"a": 8.938, "b": 8.882, "c": 15.456}, "sites": [["Ba", "8f", 0.25, 0.25, 0.25], ["Ba", "8g", 0.249, 0, 0], ["Cu", "8i", 0, 0, 0.3393], ["Cu", "16m", 0, 0.2405, 0.4198], ["Au", "8i", 0, 0, 0.1672]], "relaxed_in": "r²SCAN", "starting_structure": "a calculated one from the Alexandria database"}, "values": {"plasma_frequency_eV": 3.67, "rms_fermi_velocity_1e5_m_per_s": 5.92, "resistivity_times_mean_free_path_1e-16_ohm_m2": 23.0, "lowest_plasma_frequency_eV": 3.3, "highest_plasma_frequency_eV": 3.97, "resistivity_times_mean_free_path_along_best_axis_1e-16_ohm_m2": 20.6, "resistivity_times_mean_free_path_along_worst_axis_1e-16_ohm_m2": 27.2}, "ground_state": {"method": "r²SCAN", "program": "dft", "energy_above_hull_meV_per_atom": 53, "magnetic_order": "none"}, "notes_on_the_results": {"notes": ["The plasma frequency is 3.97 eV along c, 3.73 along b and 3.30 along a, with a root mean square of 3.67. On their own k-mesh, these sums have 0.38 states per eV and atom at the Fermi level.", "The resistivity times λ is 20.6 × 10⁻¹⁶ Ω m² along c, 22.0 along b and 27.2 along a, with a harmonic mean of 23.0."]}, "run_times": {"this_property": ["r²SCAN single point with band energies, 8 runs (12 atoms, 147 k-points): from 10 s (bands at 129 k-points) to 72 s (bands at 320 k-points) on 16 vCPUs, summing to 4.9 min.", "BoltzTraP2, band interpolation and Boltzmann transport, 4 runs (12 atoms, 7 bands): from 3 s (50 irreducible k-points) to 5 s (832 irreducible k-points) on 4 vCPUs (AMD EPYC), summing to 15 s.", "Together these used 80 vCPU-minutes."]}}